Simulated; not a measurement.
{"formula": "Si3N4", "space_group": "P31c", "property": "point defect", "of": {"defect": "Li on Si's site", "site": ["Si", "6c", 0.082, 0.5125, 0]}, "method": {"name": "r²SCAN supercell at one k-point, searched from several starting structures in PBEsol, corrected for its size, and set against HSE06's band edges, with the energies of the states that are stable or nearly so from a larger supercell of 168 atoms", "program": "VASP 6.6.1, with our DFT code for the band edges and the permittivity, and pydefect 0.10.1 for the correction", "known_error": "This sort of defect wasn't checked systematically, but donors' levels deeper than 0.1 eV were 0.4 eV from measured ones on average, and anion vacancies' 0.6 eV, and localised holes were up to 0.8 eV too deep; formation energies were 0.5 eV off for Schottky and Frenkel pairs, nearly all in halides, and a like calculation of neutral oxygen vacancies was 0.8 eV off; those tests had no larger supercell."}, "notes": ["The remaining notes are on the crystal's structure and ground state.", "The gap in r²SCAN is typically 20 to 30% too narrow, by our tests."], "caution": "Some of these results are doubtful; see the notes after them.", "values": {"host_band_gap_eV": 6.13, "stable_charges": null, "transition_levels": [{"charges": "+3/+2", "above_valence_band_eV": 0.08, "below_conduction_band_eV": 6.05}, {"charges": "+2/+1", "above_valence_band_eV": null, "below_conduction_band_eV": null}, {"charges": "+1/0", "above_valence_band_eV": null, "below_conduction_band_eV": null}, {"charges": "0/-1", "above_valence_band_eV": 1.14, "below_conduction_band_eV": 4.99}, {"charges": "-1/-2", "above_valence_band_eV": null, "below_conduction_band_eV": null}, {"charges": "-2/-3", "above_valence_band_eV": 2.88, "below_conduction_band_eV": 3.25, "kind": "hole localised at the defect"}], "formation_energy_with_fermi_level_at_valence_band_top_eV": {"+3": 6.57, "+2": 6.66, "+1": null, "0": 7.01, "-1": 8.15, "-2": 10.49, "-3": 13.38}, "formation_energy_with_fermi_level_in_mid_gap_eV": 4.18, "growth_for_these_energies": {"favours_the_defect": "most", "chemical_potentials_from_elements_at_0_K_eV": {"Li": -1.62, "Si": -1.61}, "in_equilibrium_with": ["N₂ gas at 1000 K and 1 bar", "solid LiSi₂N₃ from the Materials Project"]}, "unpaired_electrons": {"+3": 0, "+2": 1, "+1": 0, "0": 1, "-1": 0, "-2": 1, "-3": 0}, "capture_of_a_carrier": {"charge_before": -2, "captures": "electron", "zero_phonon_line_eV": 3.25, "relaxation_energy_eV": 0.94, "mean_phonon_energy_meV": 87, "huang_rhys_factor": 10.8, "classical_barrier_to_nonradiative_capture_eV": 1.42, "emission_peak_if_radiative_eV": 2.31, "emission_width_at_300_K_eV": 0.7}}, "structure": {"cell": {"a": 7.752, "c": 5.62}, "sites": [["Si", "6c", 0.082, 0.5125, 0], ["Si", "6c", 0.0863, 0.8329, 0.2921], ["N", "2a", 0, 0, 0.2927], ["N", "2b", "1/3", "2/3", 0.9444], ["N", "6c", 0.0034, 0.6852, 0.0386], ["N", "6c", 0.0455, 0.3902, 0.2727]], "relaxed_in": "r²SCAN", "starting_structure": "a calculated one from the Materials Project"}, "ground_state": {"method": "r²SCAN", "program": "our DFT code", "energy_above_hull_meV_per_atom": 0, "magnetic_order": "none"}, "notes_on_the_results": {"notes": ["Charges from +3 to −3 were calculated, in a supercell of 84 atoms whose images lie 9.6 Å apart. There, at one mean-value k-point, away from Γ, VASP relaxed 88 defect structures with PBEsol, and then, with r²SCAN, the best at each charge that the defect held. A relaxation stops, often at its first step in the second functional, once it is predicted to gain under 4 meV more in the first or 8 meV in the second, and that gain is counted. One that runs out of steps may have up to 50 meV left. The size correction (after Kumagai and Oba) uses a static permittivity of 7.6 to 7.8 by axis. Each of two sites of Si had its own search through the charges. The numbers here are for the site Si1, on which the defect costs least in r²SCAN, to within 0.05 eV, at a charge of 0.", "Aligned by the mean electrostatic potential, HSE06's valence-band top lies 0.70 eV below r²SCAN's, and its conduction-band bottom 0.10 eV above r²SCAN's, whose gap is 5.33 eV with the supercell's settings. Unless it is said below, a deep level stays put while those edges move, so its depth changes by that edge's shift.", "With r²SCAN, VASP also relaxed the states that are stable or nearly so in a larger supercell, of 168 atoms whose images lie 13.4 Å apart, and corrected them likewise. That changed their energies by +0.15 eV at +3, +0.01 eV at +2, +0.04 eV at +1, −0.01 eV at 0, +0.01 eV at −1, −0.03 eV at −2, 0.00 eV at −2 with the hole trapped and −0.08 eV at −3. The results include those changes, while the structures, the relaxation that follows a capture and any other state's energy are the first cell's. Counting from the valence-band top, the first cell alone gave (+3/0) at 0.20 eV; (0/−1) at 1.12 eV; (−1/−2) unsettled at 2.36 eV; (−2/−3) at 2.96 eV. Not all of that is settled. A still larger cell might move (+3/+2) by up to as much again, either way.", "The level (−1/−2) isn't settled, since if the localised hole comes out too deep, it comes out too near the valence band. The crossing (−1/−3) doesn't depend on that, and lies 2.61 eV above the valence-band top. At the level (−2/−3) the hole is localised on a single N (one with 1 Li and 2 Si neighbours). Its energy is taken from the orbital that it empties, in the distorted cell with that orbital filled, since r²SCAN would spread it out, and moves with the valence-band top from r²SCAN to HSE06.", "At a charge of −3, it has 4 N at 1.88 to 1.93 Å, where Si had 4 N at 1.74 Å. At a charge of −1, it has 3 N at 1.86 to 2.05 Å, where Si had 4 N at 1.74 Å (of which 1 N is now 3.74 Å away), and lies 1.1 Å off the site, and one N atom has moved 0.9 Å away from the defect's site, and two N have formed a bond of 1.51 Å. At a charge of 0, with one unpaired electron and 62% of the atoms' spin on two N, it has 3 N at 1.89 to 2.04 Å, where Si had 4 N at 1.74 Å (of which 1 N is now 3.83 Å away), and lies 1.2 Å off the site, and one N atom has moved 0.9 Å away from the defect's site, and two N have formed a bond of 1.50 Å. At a charge of +2, with one unpaired electron and 50% of the atoms' spin on one N, it has 4 N at 1.99 to 2.29 Å, where Si had 4 N at 1.74 Å (of which 2 N are now 2.68 to 3.18 Å away), and lies 1.9 Å off the site, and one N atom has moved 1.3 Å off its site, and two N have formed a bond of 1.29 Å. At a charge of +3, it has 5 N at 2.01 to 2.43 Å, where Si had 4 N at 1.74 Å (of which 1 N is now 3.17 Å away), and lies 2.1 Å off the site, and one N atom has moved 1.7 Å towards the defect's site, and two N have formed a bond of 1.14 Å. At a charge of −2 the defect has the localised hole. 66% of its orbital is on one N, with 11% on another N nearby. The first N's 2 bonds to Si, of 1.64 Å, lengthen by 0.06 Å, and its bond to Li, of 1.92 Å, lengthens by 0.21 Å. Farther out, one N at 2.94 Å moves most, by 0.21 Å.", "At a charge of +1 it or the atoms near it can rearrange, but the best such structure that was found misses being stable by 0.70 eV where it comes nearest: it has 4 N at 1.76 to 2.03 Å, where Si had 4 N at 1.74 Å, and lies 0.4 Å off the site, and one N atom has moved 1.3 Å off its site, and two N have formed a bond of 1.33 Å.", "At a charge of −2 the defect can capture an electron from the conduction-band bottom, which frees 3.25 eV. The atoms then move, by 1.4 amu^½ Å in mass-weighted distance, and give 0.94 eV to phonons, so the emission peaks at 2.31 eV. Of that relaxation, 0.21 eV is the correction for the cell's size, mostly for the ions' polarisation beyond it. The motion and its forces are only those within the cell. By the forces that set off that motion, the phonons' mean energy is 87 meV, and so the Huang–Rhys factor is 11. That makes the band 0.67 eV wide at half its height in the cold, and 0.70 eV at 300 K. The two states' parabolas cross 1.4 eV up, which is the classical barrier to capture without light. Any error in HSE06's gap passes into these energies. Stiff modes rule the phonons' mean energy, so the Huang–Rhys factor is a lower bound. The electron is taken from its band's edge, though by this method it first traps itself in this crystal, by 0.36 eV, which would lower the zero-phonon line by as much. In our tests in GaN, this method's emission peaks were 0.15 to 0.9 eV too low.", "That near the valence-band top, and at so high a charge, (+3/+2) may not lie in the gap at all, given the error of the correction for the cell's size.", "The levels on the other site are only for information, and are from r²SCAN's energies in the first supercell, counted from HSE06's valence-band top. On Si2 it costs 0.28 eV less in mid-gap, and has (+1/0) at 0.67 eV; (0/−1) at 1.22 eV; (−1/−2) at 1.85 eV; (−2/−3) at 2.55 eV.", "The closed shell at a charge of +1 came out unstable beside a stable open one, from whose structure it wasn't started. So a lower form or spin of it may have been missed, and its energy and levels aren't settled. By this method a hole also traps itself in the perfect crystal, by perhaps 0.29 eV, so no more than the rest of its depth binds it to the defect.", "These numbers aren't settled, and are only for information. The charges that came out stable are +3, +2, 0, −1, −2 and −3. With the Fermi level at the valence-band top, the formation energy came out at 7.54 eV at a charge of +1. Counted from the valence-band top, the runs put the level (+2/0) at 0.18 eV and the level (−1/−2) at 2.34 eV.", "N₂ is taken as no richer than at 1000 K and 1 bar, and all else is at 0 K. With the Fermi level less than 1.68 eV below the conduction-band bottom its energy is below zero, so it would form until it had pushed the Fermi level back.", "The size correction reaches 2.9 eV in the first supercell, so the energy at a charge of −3 is less sure. The level (+3/+2) lies inside r²SCAN's own valence band, and would leave the gap if it moved with that edge to HSE06's. By this method, the last hole at a charge of +3 is bound hardly more deeply, if at all, than one that traps itself in the perfect crystal, which gains perhaps 0.29 eV with its self-interaction avoided. So it may belong or pass to the host, and that charge may not be stable. The charge −2 is stable by only 0.27 eV, which is within this method's error, so it may not be stable at all. At a charge of +3 it has moved so far that it is really an interstitial beside a vacancy. This Li has no valence electron left to give once the defect's charge is −3, so at −1 and +3 the further holes are on the host's atoms. Only the nearest neighbours are listed, so longer bonds may be left out. An element's sites are numbered in the order in which the structure lists them. HSE06 often makes so wide a gap too narrow, by a few tenths of an eV or, in the widest, by over 2 eV, so levels may lie further from one edge or both than is given, and one just inside the true gap may be missed. The edges' error also passes into the formation energies of charged states, and of those with a shallow or localised carrier.", "Another form of this crystal is 3 meV per atom lower, so this one may be unstable to a distortion that this supercell can't hold.", "This defect has no settled list of stable charges in r²SCAN, HSE06 or DD-RSH-CAM, so the functionals aren't compared on those, or on whether it has donor or acceptor levels. Of the levels that can be compared, (0/−1) differs most: r²SCAN, HSE06 and DD-RSH-CAM put it 19%, 16% and 24% of the way up their gaps, and differ by 8% of the gap. Levels that aren't settled in r²SCAN, HSE06 or DD-RSH-CAM are left out of this comparison, and the functionals may differ more on those. These results aren't independent: each hybrid starts from r²SCAN's structures and spins and tries no other charge, and r²SCAN takes HSE06's band edges.", "Across a series of dopants on Si's site in this crystal, r²SCAN, HSE06 and DD-RSH-CAM mostly agree on the trend of the levels that all three give as values. Among 11 dopants, 38 pairs of those levels have the same charges and lie at least 5% of the gap apart in some functional, and all three put 37 of these pairs in the same order. That leaves out any level that one of them doesn't settle, on which they may agree less. On whether a dopant can turn positive, negative, both or neither anywhere in the gap, they agree for 6 of the 7 whose stable charges all three give."]}, "run_times": {"this_property": ["Our DFT code, r²SCAN single point (28 atoms, 36 k-points): 8 s on 4 vCPUs (AMD EPYC).", "Our DFT code, HSE06 single point with band energies (28 atoms, 24 k-points, bands at 1 k-point): 51 s on 16 vCPUs (AMD EPYC).", "Our DFT code, r²SCAN single point with band energies (28 atoms, 80 k-points, bands at 4 k-points): 10 s on 4 vCPUs (AMD EPYC).", "Our DFT code, r²SCAN DFPT Γ-point phonons, permittivity and Born charges with their ground state (28 atoms, 36 k-points, further k-points of its own for the field's response): 52 s on 16 vCPUs (AMD EPYC).", "pydefect, finite-size charge corrections, 103 runs: 2 to 4 s each on 4 vCPUs, summing to 4.1 min.", "Its runs, timed or not, include those on the perfect crystal, and any on an element, but not those behind its hull of competing phases."]}}